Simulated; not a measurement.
{"formula": "Y2Pd6B", "space_group": "Fm-3m", "property": "relaxed structure and formation energy", "method": {"name": "r²SCAN", "program": "dft", "known_error": "On alloys and other crystals with few anions or none in our tests, it missed measured formation enthalpies by 0.05 eV per atom and volumes by 1.5% on average. Its competing phases and elements may have used any of our builds. Put on one zero, their energies agreed within 0.13 meV per atom in nine of ten, but about one magnetic run in fifty ended in another state."}, "notes": ["A learned potential took the relaxation's first steps, and DFT finished it. No distortion of lower symmetry was looked for, except any that an order of spins or orbitals brings, so the crystal may be unstable against one.", "The hull is built from a list of measured and predicted phases of these elements, in the same method. Most of those were relaxed by a learned potential and then loosely by DFT, which in a few left the potential's cell as it was.", "In our tests the cohesive energies of 22 transition metals missed by 0.4 eV per atom on average, and a compound carries its elements' errors in proportion.", "The states at the Fermi level are averaged over about 0.1 eV."], "values": {"formation_energy_eV_per_atom": -0.842, "energy_above_hull_meV_per_atom": 5, "cohesive_energy_eV_per_atom": 5.18, "band_gap_eV": 0.0, "states_at_fermi_level_per_eV_per_atom": 1.07, "unenhanced_sommerfeld_coefficient_mJ_per_K2_per_mol_of_atoms": 2.52, "density_g_per_cm3": 9.43, "volume_Å3_per_atom": 16.18, "magnetic_order": "none", "dimensions_of_bonding": 3, "is_polar": false, "nearest_neighbours_Å": {"Pd–B": 2.14, "Y–Pd": 2.95}, "neighbours": {"Y": "12 Pd at 2.95 Å [cuboctahedron]", "Pd": "1 B at 2.14 Å, 8 Pd (4 at 2.88 and 4 at 3.03 Å) and 4 Y at 2.95 Å", "B": "6 Pd at 2.14 Å [BPd₆ octahedron]"}, "lowest_mixture_of_other_formulas": [{"formula": "YPd3", "space_group": "Pm-3m", "share_of_atoms": 0.808, "formation_energy_eV_per_atom": -0.883, "structure_is_from": "the Materials Project"}, {"formula": "YB4", "space_group": "P4/mbm", "share_of_atoms": 0.101, "formation_energy_eV_per_atom": -0.66, "structure_is_from": "the Materials Project"}, {"formula": "Pd2B", "space_group": "Pnnm", "share_of_atoms": 0.091, "formation_energy_eV_per_atom": -0.277, "structure_is_from": "the Materials Project"}], "energy_above_that_mixture_meV_per_atom": -37}, "structure": {"cell": {"a": 8.352}, "sites": [["Y", "8c", 0.25, 0.25, 0.25], ["Pd", "24e", 0.2561, 0, 0], ["B", "4a", 0, 0, 0]], "relaxed_in": "r²SCAN", "before_relaxation": {"source": "a calculated one from the Open Quantum Materials Database", "space_group": "Fm-3m", "cell": {"a": 8.418}, "sites": [["Y", "8c", 0.25, 0.25, 0.25], ["Pd", "24e", 0.2557, 0, 0], ["B", "4a", 0, 0, 0]]}}, "notes_on_the_results": {"notes": ["The formation energy is relative to hcp Y (ferromagnetic in r²SCAN, unlike the real metal; the moments lower that metal by about 40 meV per Y atom), fcc Pd (ferromagnetic in r²SCAN, unlike the real metal; the moments lower that metal by about 10 meV per Pd atom) and α-rhombohedral B.", "The crystal lies 5 meV per atom above another structure of this formula, one from Alexandria in space group R-3m, which starts out like this one and relaxes to a lower minimum. That structure has a formation energy of −0.847 eV per atom and 16.2 Å³ per atom, and is listed with 9 atoms in its primitive cell. On its own mesh of k-points, that structure's gap is zero in r²SCAN.", "No lower state came from starting with parallel or opposed spins."]}, "run_times": {"relaxation_and_ground_state": ["The learned potential PET-MAD, first guess at the structure, which DFT may not use (9 atoms): 15 s on 4 vCPUs (AMD EPYC).", "r²SCAN single point, 16 runs: from 5 s (9 atoms, 6×6×6 k-mesh, light settings) to 30 s (18 atoms, 108 k-points, spin-polarised, light settings) on 4 vCPUs (AMD EPYC), summing to 4.0 min.", "r²SCAN relaxation (9 atoms, 7×7×7 k-mesh, 5 steps): 11 s on 4 vCPUs (AMD EPYC).", "r²SCAN single point with band energies (9 atoms, 7×7×7 k-mesh, bands at 68 k-points): 13 s on 4 vCPUs (AMD EPYC).", "Together these used 19 vCPU-minutes."]}}